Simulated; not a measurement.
{"formula": "K3La3PaS8", "space_group": "R-3m", "property": "effective masses", "method": {"name": "r²SCAN+rVV10 without spin–orbit coupling or phonons, as the bare bands' conductivity masses, averaged over each edge's carriers at 300 K", "program": "The DFT code and BoltzTraP2 26.3.1", "known_error": "We have no test on magnets or on bands as narrow as its holes', whose masses depend strongly on the functional, and whose real carriers often hop as small polarons."}, "notes": ["A carrier's mass is the harmonic mean over directions.", "The distance to the next band is the least at one k-point, among the states within 0.1 eV of the edge.", "A density-of-states mass is that of one band with both spins which would hold as many carriers.", "The moments are held in their order, which a real crystal may have lost at 300 K. Another order, even of nearly the same energy, can halve or double a heavy mass.", "Values are capped at 50 mₑ. A heavier mass is only rough, and the interpolation's noise can make it far too light.", "In reality an actinide's 5f bands are much changed by spin–orbit coupling and by correlation, which are left out, so the figures for any edge that is made of them are only a rough guide.", "The remaining notes are on the crystal's structure and ground state.", "Few compounds of Pa have been made, so a missing competing phase is likelier than usual.", "A partly filled 5f shell has several states in r²SCAN, and a calculation can end in one that is up to 0.1 eV per atom above the lowest, with another gap and another ranking of the magnetic orders.", "r²SCAN puts the filled 5f levels of protactinium too high and the empty ones too low, so the real gap may be much wider than r²SCAN's.", "With spin–orbit coupling a gap in r²SCAN+rVV10 is usually too narrow, so it needn't be nearer the real one than the gap without.", "r²SCAN+rVV10 can choose the wrong magnetic order, or give one to a crystal that really has none."], "caution": "Some of these results are doubtful; see the notes after them.", "structure": {"cell": {"a": 8.465, "c": 21.909}, "sites": [["K", "9d", 0.5, 0, 0.5], ["La", "9e", 0.5, 0, 0], ["Pa", "3a", 0, 0, 0], ["S", "6c", 0, 0, 0.263], ["S", "18h", 0.1584, 0.8416, 0.0673]], "relaxed_in": "r²SCAN+rVV10", "starting_structure": "a calculated one from the Alexandria database"}, "values": {"electron_mass_mₑ": 1.3, "electron_masses_by_direction_mₑ": {"in the ab plane": 1.3, "along c": 1.2}, "electron_density_of_states_mass_mₑ": 0.71, "effective_density_of_conduction_states_at_300_K_per_cm3": 1.5e+19, "conduction_bottom_at": "Γ", "distance_to_the_next_conduction_band_of_its_spin_eV": 0.22, "distance_to_the_conduction_bottom_of_the_other_spin_eV": 0.08, "hole_mass_mₑ": "over 50", "hole_masses_by_direction_mₑ": {"in the ab plane": "over 50", "along c": "over 50"}, "hole_density_of_states_mass_mₑ": 9.4, "effective_density_of_valence_states_at_300_K_per_cm3": 7.2e+20, "valence_top_at": "Γ", "distance_to_the_next_valence_band_of_its_spin_eV": 2.39, "distance_to_the_valence_top_of_the_other_spin_eV": 2.42}, "ground_state": {"method": "r²SCAN+rVV10", "program": "dft", "energy_above_hull_meV_per_atom": 36, "magnetic_order": "ferromagnetic", "kind_of_order_is_decided_in_this_method": false}, "notes_on_the_results": {"notes": ["Holes, whose edge lies at Γ: 58 mₑ in the ab plane and 320 along c, with a harmonic mean of 80. Their density-of-states mass, that of one band with both spins which would hold as many carriers as all their valleys do, is 9.37 mₑ. At the edge's own wavevector, the next band of its spin lies 2.49 eV lower. Among the states within 0.1 eV of the edge, that vertical distance falls to about 2.39 eV. The other spin's edge lies about 2.42 eV lower.", "The gap of these bands, 0.56 eV, is well under HSE06's, 1.80, so their edges may be other states than the real ones, or have other shapes.", "The remaining notes are on the crystal's structure and ground state.", "The ground state's moments on protactinium are the spins alone, without the orbital moments that spin–orbit coupling brings. The real moments on protactinium, and their order, may be quite different, or they may vanish.", "The magnetic order is undecided, since the lowest states are too close to rank with confidence. The spins lie 8.5 Å or more apart and hardly couple, so they would be paramagnetic at all but the lowest temperatures.", "The gap depends on the order: in r²SCAN+rVV10 and on the same k-points, another state, with opposed spins and no net moment, has a gap that is 0.06 eV wider."]}, "run_times": {"this_property": ["r²SCAN+rVV10 single point with band energies, 5 runs (15 atoms, 128 k-points, spin-polarised): from 18 s (bands at 22 k-points) to 87 s (bands at 320 k-points) on 16 vCPUs (Intel Xeon), summing to 4.3 min.", "BoltzTraP2, band interpolation and Boltzmann transport (15 atoms, 7 bands, 101 irreducible k-points): 4 s on 4 vCPUs (Intel Xeon).", "Together these used 69 vCPU-minutes."]}}